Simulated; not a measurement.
{"formula": "K6TlF12", "space_group": "R-3", "property": "refractive index and optical absorption", "method": {"name": "r²SCAN by independent particles, moved to HSE06's gap, without excitons, local fields, phonons or spin–orbit coupling", "program": "dft", "known_error": "We have no test on magnets, and in our tests on 54 other crystals with direct gaps over 1.2 eV, it missed the refractive index measured below the gap by 3% on average."}, "notes": ["The onsets share the error of HSE06's gap. We have no test on such magnets, and in our tests on 44 magnetic insulators of 3d metals HSE06 missed the measured gap by 0.7 eV on average.", "Coordinates of k are in the reciprocal axes of the conventional cell.", "The remaining notes are on the crystal's structure and ground state.", "Where the moments lie on non-metals, the gap in r²SCAN can be far narrower than a hybrid functional's.", "r²SCAN can choose the wrong magnetic order, or give one to a crystal that really has none."], "caution": "Some of these results are doubtful; see the notes after them.", "structure": {"cell": {"a": 11.17, "c": 10.273}, "sites": [["K", "18f", 0.0582, 0.4808, 0.321], ["Tl", "3a", 0, 0, 0], ["F", "18f", 0.0397, 0.1835, 0.8908], ["F", "18f", 0.0703, 0.4926, 0.0523]], "relaxed_in": "r²SCAN", "starting_structure": "a calculated one from the Alexandria database"}, "values": {"refractive_index_at_long_wavelengths": 1.43, "electronic_permittivity": 2.05, "refractive_index_at_589_nm": 1.46, "refractive_index_at_589_nm_by_polarisation": {"across c": 1.46, "along c": 1.44}, "birefringence_at_long_wavelengths": 0.02, "birefringence_at_589_nm": 0.021, "abbe_number": 26, "onset_of_direct_absorption_at_1_per_μm_eV": 3.33, "onset_above_band_gap_eV": 0.18, "onset_of_direct_absorption_at_10_per_μm_eV": 4.98, "direct_absorption_at_589_nm_per_μm": 0, "efficiency_of_an_ideal_solar_cell_0.5_μm_thick_by_direct_absorption_percent": 0.7}, "ground_state": {"method": "r²SCAN", "program": "dft", "energy_above_hull_meV_per_atom": 34, "magnetic_order": "ferromagnetic", "kind_of_order_is_decided_in_this_method": false}, "notes_on_the_results": {"notes": ["Every transition is moved up by 1.69 eV, which makes the least direct gap 3.15 eV, as in HSE06. That is also its band gap.", "The transition across r²SCAN's least direct gap, at the zone-boundary point k = (0, 1, 0.5), is forbidden or nearly so: its Kane energy 2|p|²/m is under 0.01 eV. The first transition at that point whose mean Kane energy is 1 eV or more lies 2.18 eV higher.", "Some polarisation reaches 1 per μm at 3.30 eV, but from 3.41 to 3.80 eV none does, and only at 4.02 eV do they all. By axis, it is first reached at 4.02 eV across c and 3.30 eV along c. In between, the strongest absorption falls back to 0.00 per μm, at 3.54 eV.", "Up to 10 eV, the mean ε₂, smoothed by 0.1 eV, has peaks of 0.20 at 4.3 eV, 4.3 at 5.2 eV, 1.3 at 7.5 eV and 1.6 at 8.7 eV.", "Sunlight (AM1.5G) offers 1.2 mA/cm² above the band gap of 3.15 eV, of which a film 500 nm thick on a mirror, with no reflection at its front, absorbs 0.3. With only the radiative loss of a perfect absorber with that gap, a film's efficiency would be 0.7%. That is as uncertain as the absorption near the edge.", "The shift exceeds the gap that it corrects, so the strength of the absorption near the edge is uncertain. Where that absorption is strong, the index is uncertain too, even at long wavelengths. In a magnet one shift for all transitions is crude, and those within an ion's own shell, which colour many such crystals, are missing. If p, d or f levels of Tl form a band edge, spin–orbit coupling mixes them, which can brighten a weak or forbidden transition, though not one that parity forbids, and can shrink the spread between polarisations.", "A weaker band lies below the main absorption, and the onset at 1 per μm may be either's.", "The remaining notes are on the crystal's structure and ground state.", "The magnetic order is undecided, since the lowest states are too close to rank with confidence."]}, "run_times": {"this_property": ["HSE06 single point with band energies (19 atoms, 3×3×3 k-mesh, bands at 3 k-points, spin-polarised): 77 s on 16 vCPUs (Intel Xeon).", "r²SCAN single point with independent-particle optics (19 atoms, 128 k-points, 149 bands, k·p interpolation between the k-points, spin-polarised): 49 s on 16 vCPUs (Intel Xeon).", "r²SCAN single point with independent-particle optics (19 atoms, 128 k-points, 1 k-point for the optics, 27 empty bands, spin-polarised): 29 s on 16 vCPUs (Intel Xeon).", "Together these used 41 vCPU-minutes."]}}